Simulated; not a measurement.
{"formula": "PbMgCo2F8", "space_group": "P2/m", "property": "relaxed structure and formation energy", "method": {"name": "r²SCAN+U (U = 2.3 eV on Co)", "program": "dft", "known_error": "On oxides and halides with a U in our tests, it missed measured formation enthalpies by 0.03 eV per atom and volumes by 1% on average. Its competing phases and elements may have used any of our builds. Put on one zero, their energies agreed within 0.13 meV per atom in nine of ten, but about one magnetic run in fifty ended in another state."}, "notes": ["A learned potential took the relaxation's first steps, and DFT finished it. No distortion of lower symmetry was looked for, except any that an order of spins or orbitals brings, so the crystal may be unstable against one.", "The values with spin–orbit coupling rest on a further run, with no atom moved and the spins started along c. All the others leave it out. In our tests on four compounds of Pb, formation energies lay 0.12 eV per atom below measured enthalpies on average without the coupling, and 0.03 below with it.", "The hull is built from a list of measured and predicted phases of these elements, in the same method. Most of those were relaxed by a learned potential and then loosely by DFT, which in a few left the potential's cell as it was.", "The energies of the metals with a U, and of O₂, F₂ and Cl₂, each have a shift that is fitted to measured formation enthalpies.", "In our tests on fluorides of Cr and Co, the method favoured the metal's higher valence by about 0.2 eV per metal atom, which bears on the energy above the hull.", "A label such as F1 counts that element's sites, in the structure's order.", "The formation energy is relative to fcc Pb, hcp Mg, Co's fitted energy and F₂'s fitted energy.", "Our list of phases has no other structure of this formula, so none was compared.", "Its gap is called direct or indirect in the zone of the magnetic cell, which is twice as large as the crystal's primitive cell and folds its bands.", "In our tests on five chlorides and bromides, the gap in r²SCAN with a U was up to 1.5 eV too narrow. We have tested no fluoride, whose gap may be several eV too narrow.", "r²SCAN+U can choose the wrong magnetic order, or give one to a crystal that really has none."], "caution": "Some of these results are doubtful; see the notes after them.", "structure": {"cell": {"a": 4.847, "b": 6.716, "c": 4.893, "beta": 91.84}, "sites": [["Pb", "1a", 0, 0, 0], ["Mg", "1b", 0, 0.5, 0], ["Co", "2l", 0.5, 0.2667, 0.5], ["F", "2m", 0.374, 0, 0.7009], ["F", "2n", 0.3137, 0.5, 0.7143], ["F", "4o", 0.1882, 0.2918, 0.2234]], "relaxed_in": "r²SCAN+U (U = 2.3 eV on Co)", "before_relaxation": {"source": "a calculated one from the Alexandria database", "space_group": "P2/m", "cell": {"a": 4.941, "b": 6.775, "c": 4.972, "beta": 92.11}, "sites": [["Pb", "1a", 0, 0, 0], ["Mg", "1b", 0, 0.5, 0], ["Co", "2l", 0.5, 0.2668, 0.5], ["F", "2m", 0.344, 0, 0.6763], ["F", "2n", 0.3035, 0.5, 0.7023], ["F", "4o", 0.2024, 0.2906, 0.2109]]}}, "values": {"formation_energy_eV_per_atom": -2.708, "energy_above_hull_meV_per_atom": 80, "band_gap_eV": 3.74, "gap_is_direct": true, "least_direct_gap_eV": 3.74, "density_g_per_cm3": 5.23, "volume_Å3_per_atom": 13.27, "magnetic_order": "antiferromagnetic", "kind_of_order_is_decided_in_this_method": true, "net_moment_μB_per_formula_unit": 0.0, "formation_energy_with_spin_orbit_eV_per_atom": -2.677, "band_gap_with_spin_orbit_eV": 3.72, "dimensions_of_bonding": 3, "is_polar": false, "nearest_neighbours_Å": {"Mg–F": 1.98, "Co–F": 2.0, "Pb–F": 2.37}, "neighbours": {"Pb": "6 F (2 at 2.37 and 4 at 2.41 Å) [PbF₆ octahedron, angles 71 to 109°]", "Mg": "6 F (4 at 1.98 and 2 at 2.10 Å) [MgF₆ octahedron]", "Co": "6 F (2 at 2.00, 2 at 2.11 and 2 at 2.14 Å) [CoF₆ octahedron, angles 66 to 105°]", "F1": "2 Co at 2.14 Å (114° apart) and 1 Pb at 2.37 Å", "F2": "1 Mg at 2.10 Å and 2 Co at 2.11 Å", "F3": "1 Mg at 1.98 Å, 1 Co at 2.00 Å and 1 Pb at 2.41 Å"}, "shortest_distances_of_other_pairs_Å": {"Co–Co": 3.13, "Pb–Mg": 3.36, "Mg–Co": 3.73, "Pb–Co": 3.83}, "lowest_mixture_of_other_formulas": [{"formula": "CoF2", "space_group": "P4_2/mnm", "share_of_atoms": 0.5, "formation_energy_eV_per_atom": -2.363, "structure_is_from": "the Materials Project"}, {"formula": "Pb2MgF6", "space_group": "P4_2/ncm", "share_of_atoms": 0.375, "formation_energy_eV_per_atom": -3.002, "structure_is_by_analogy": true}, {"formula": "MgF2", "space_group": "P4_2/mnm", "share_of_atoms": 0.125, "formation_energy_eV_per_atom": -3.849, "structure_is_from": "the Materials Project"}], "energy_above_that_mixture_meV_per_atom": 80}, "notes_on_the_results": {"notes": ["Through its 6 F, Pb shares edges with 2 Mg, and corners with 8 Co. Through its 6 F, Mg shares edges with 2 Pb, and corners with 8 Co. Through its 6 F, Co shares edges with 2 Co, and corners with 4 Pb and 4 Mg.", "Occupations of the d shells' natural orbitals, out of 1 for each spin, with U = 2.3 eV on Co: Co, majority 1.00 × 5 and minority 1.00 × 2, 0.09, 0.07, 0.03.", "The electrons with a U may settle in several states, and this is the lowest that a search found in this cell."]}, "run_times": {"relaxation_and_ground_state": ["The learned potential PET-OMat, first guess at the structure, which DFT may not use (12 atoms): 13 s on 4 vCPUs (AMD EPYC).", "r²SCAN+U single point, 23 runs: from 9 s (12 atoms, 36 k-points, light settings) to 46 s (12 atoms, 60 k-points, spin-polarised) on 4 vCPUs (Intel Xeon), summing to 9.4 min.", "r²SCAN+U single point, 4 runs (spin-polarised): from 9 s (12 atoms, 240 k-points) to 45 s (24 atoms, 120 k-points) on 16 vCPUs, summing to 92 s.", "r²SCAN+U search for the lowest filling of the orbitals, 2 runs (spin-polarised, light settings): 2.6 min (24 atoms, 12 k-points) and 5.1 min (12 atoms, 20 k-points) on 4 vCPUs (Intel Xeon).", "r²SCAN+U relaxation (12 atoms, 60 k-points, spin-polarised, 8 steps): 26 s on 16 vCPUs (Intel Xeon).", "r²SCAN+U single point with band energies, 3 runs (24 atoms, spin-polarised): from 26 s (16 k-points, bands at 11 k-points) to 56 s (120 k-points, bands at 94 k-points) on 16 vCPUs (Intel Xeon), summing to 2.1 min.", "r²SCAN+U+SOC single point with band energies (24 atoms, 16 k-points, bands at 11 k-points): 27 s on 16 vCPUs (Intel Xeon).", "Together these used 2.4 vCPU-hours."]}}